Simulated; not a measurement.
{"material": "amorphous Ti₅₇Si₂₉Ta₁₄ oxide", "nominal_atomic_percent": {"O": 67.43, "Si": 9.45, "Ta": 4.56, "Ti": 18.57}, "how_its_cells_were_made": "The learned potential PET-MAD-S 1.6 cooled 6 melts of about 100 atoms (starting temperature 3500 to 4200 K) at 78 to 91 K/ps, with its pressure corrected to DFT's, to 45% of their starting temperature, and then to 300 K in a few ps. VASP, in r²SCAN+rVV10 without spin, then relaxed each glass's atoms and volume at 0 K. Springs kept the hot anions from pairing. So fast a quench leaves more disorder than a real glass has, and the composition may really crystallise or unmix.", "cell": "Number 1 of 6. One cell's values scatter about the glass's.", "atoms_in_the_cell": {"O": 68, "Si": 10, "Ta": 4, "Ti": 19}, "structure": {"method": "A learned potential's quench, last relaxed in r²SCAN+rVV10 by our DFT code.", "cubic_cell_side_angstrom": 10.857, "positions_angstrom": {"O": [[6.4, 9.68, 6.41], [8.15, 9.51, 4.15], [5.03, 4.05, 7.47], [1.68, 2.44, 3.6], [0.16, 2.85, 1.51], [9.94, 2.91, 7.23], [5.21, 1.22, 6.93], [3.05, 4.55, 9.57], [7.87, 0.5, 2.11], [3.32, 2.35, 0.15], [1.65, 5.82, 0.86], [9.21, 2.5, 3.64], [8.59, 10.77, 7.91], [5.07, 0.11, 1.52], [9.67, 1.45, 10.57], [5.64, 5.97, 5.9], [9.29, 7.36, 8.99], [10.72, 0.24, 3.39], [1.06, 7.67, 6.53], [0.58, 1.56, 5.81], [4.02, 9.69, 7.76], [2.57, 3.41, 5.87], [4.86, 3.16, 4.98], [5.28, 0.01, 4.24], [1.4, 7.01, 3.12], [1.2, 0.63, 0.47], [6.78, 6.55, 8.14], [10.75, 9.48, 10.25], [7.14, 4.5, 3.93], [1.45, 9.09, 1.54], [3.48, 5.48, 4.13], [3.89, 8.68, 5.35], [8.97, 5.37, 7.33], [5.61, 9.54, 10.22], [2.65, 9.51, 10.22], [3.01, 2.24, 8.35], [8.45, 7.94, 6.63], [1.1, 5.13, 7.32], [5.62, 3.14, 1.11], [0.28, 4.31, 4.8], [10.08, 7.62, 1.27], [0.09, 0.55, 8.43], [3.76, 7.72, 2.95], [1.41, 9.46, 4.65], [6.88, 8.99, 1.85], [3.97, 6.56, 0.77], [10.31, 9.85, 6.2], [3.3, 4.15, 2.12], [4.09, 2.03, 2.84], [1.77, 7.07, 8.98], [9.85, 5.12, 2.69], [7.49, 3.42, 6.47], [2.91, 10.66, 3.08], [0.99, 2.87, 9.91], [10.25, 7.81, 4.48], [7.54, 7.01, 0.04], [4.51, 7.03, 9.35], [8.26, 9.71, 10.52], [8.16, 3.93, 1.1], [8.08, 3.47, 9.05], [8.26, 7.03, 3.01], [5.95, 4.77, 10.04], [6.13, 5.79, 1.79], [6.1, 7.81, 4.13], [8.53, 0.7, 5.53], [3.05, 0.71, 5.59], [3.41, 6.44, 6.99], [6.92, 1.3, 10.57]], "Si": [[0.28, 1.95, 0.19], [8.35, 6.81, 7.79], [0.28, 8.63, 5.53], [1.84, 6.58, 7.43], [4.11, 2.9, 1.43], [4.45, 0.41, 2.94], [1.29, 9.9, 0.14], [7.33, 8.38, 3.25], [8.61, 3.81, 7.57], [2.59, 2.99, 9.71]], "Ta": [[8.89, 0.58, 3.62], [4.67, 10.41, 6.11], [7.07, 3.17, 10.67], [1.54, 0.72, 4.39]], "Ti": [[8.15, 9.7, 6.23], [6.27, 4.26, 5.48], [0.72, 3.66, 6.34], [4.18, 8.98, 9.4], [2.27, 8.75, 3.08], [4.05, 2.57, 6.89], [9.52, 10.79, 9.56], [7.71, 5.25, 2.41], [4.55, 7.18, 4.73], [2.66, 6.16, 10.28], [9.03, 8.02, 10.67], [2.9, 6.06, 2.24], [3.3, 3.62, 4.13], [6.67, 10.5, 0.7], [5.06, 5.87, 7.79], [5.86, 6.34, 0.03], [10.59, 3.47, 3.14], [10.32, 6.9, 2.88], [10.07, 0.85, 6.95]]}}, "density": {"method": "The volume that VASP's r²SCAN+rVV10 gave after the learned potential's quench.", "known_error": "It was 4% from the measured density (root mean square) in 45 oxide glasses and dense films.", "g_per_cm3": 3.89}, "thermal_conductivity": {"method": "Calculated by the harmonic theory of Allen and Feldman, in r²SCAN+rVV10 without spin, by our plane-wave PAW DFT code. That relaxed the cell's atoms again at its volume, to 0.003 eV/Å, and found its force constants by perturbation theory, at 500 eV and Γ. They were interpolated to 4×4×4 wavevectors, with the long-ranged forces of the Born charges. A mode's diffusivity sums its couplings to the others by the heat flux, and we gave that sum's delta function a Gaussian's standard deviation of 1.3 meV, which is four spacings of the lower half of the modes. The modes have Bose–Einstein statistics, and the structure is frozen at every temperature. Anharmonicity, the long free paths of sound waves, any electrons' heat and a film's interfaces are left out.", "known_error": "It usually reads low, and it failed its check on films. For about 55 bulk oxide glasses at room temperature, it gave a median 0.8 of the measured value, and 0.65 to 1.1 for eight in ten. About a quarter of those were measured as diffusivities, which we multiplied by our own heat capacities. For 19 oxide and nitride films the median was 0.8 too, but that range was 0.5 to 1.6, and it predicted the changes between one laboratory's films no better than assuming none. In–Zn and In–Ga–Zn oxides read 0.45 to 0.75, and no oxide of Hf or Zr could be checked. Other temperatures are nearly unchecked, and the cold values can be much lower still, as Si₃N₄'s was at 100 K.", "at_300_k_w_per_m_k": 0.962, "along_x_y_and_z_at_300_k_w_per_m_k": [0.884, 0.937, 1.06], "by_temperature_w_per_m_k": {"100 K": 0.462, "150 K": 0.65, "200 K": 0.786, "250 K": 0.886, "300 K": 0.962, "400 K": 1.06, "500 K": 1.12, "600 K": 1.16}}, "dielectric_response": {"method": "Perturbation theory in r²SCAN+rVV10 by our DFT code, on a shifted 2×2×2 mesh, with the ions' part from the harmonic modes at Γ. One soft mode can dominate that part in a cell.", "known_error": "These weren't themselves checked against measurements. In 356 oxide cells both constants were a median 2% above those of a method in VASP, whose static constant erred by about 25% against measured oxides. That one was 1.6 to 1.8 times too high for five of nine films with much La or Zr, and only 0.4 to 0.6 of the four highest measured constants, those of Nb₂O₅, SrTa₂O₆, LaLuO₃ and a bismuth borate.", "electronic_dielectric_constant": 4.06, "static_dielectric_constant": 16.1, "mean_born_charges_e": {"O": -2.3, "Si": 4.01, "Ta": 6.34, "Ti": 4.78}}, "run_times": ["r²SCAN+rVV10 relaxation, perturbation theory with a field and Allen–Feldman sums in our DFT code (101 atoms): 542 s on 16 vCPUs (AMD EPYC)."]}